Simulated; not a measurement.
{"series": "Decomposition of Zn(L)2 in the gas", "what_changes": "the ligand L", "about": "These values are gathered from the members' own records, and the series may have further members that aren't given here. A pair of members is compared in the methods that have both. The methods disagree on it if two put it in opposite orders, each by more than any stated margin, and it's otherwise too close to tell if one is within that margin. Signs are counted likewise. A percentage is null where the mean size is within the margin. Agreement between methods doesn't show that they're right.", "quantities": [{"quantity": "log10 of the forward rate per second of the first step of decomposition, or of a ceiling on it, at 300 °C", "methods_and_checks": ["Single points in Gaussian bases in the DFT code, on PBE0-D3(BJ) structures, for the single steps that a search with the learned potential OrbMol-v2 found likeliest. Saddles have transition-state theory's rates, and bonds that break without one a ceiling, from rejoining at every collision. The rates are for 10 Pa of the vapour in 100 Pa of N2, and are forward ones alone, so less is lost where the products rejoin. Surfaces, chains and routes of several steps aren't counted, and can be far faster. Against 5 measured rates of silanes' and aluminium alkyls' eliminations at high pressure, the rates were off by a mean factor of 18.1 in ωB97M-V, 19.8 in PBE0-D3(BJ) and 86.0 in r²SCAN-D4. As free-energy barriers, in ωB97M-V, 8 differences between them of over 0.2 eV (0.68 on average) were 29% off, and 100% had the right sign. So ωB97M-V missed our pass mark (tenfold, with differences under 50% off and 85% right in sign). No transition metal's rate was checked, nor the slowing at low pressure."], "members": [{"member": "Zn(C2H5)2", "note": "In ωB97M-V at 300 °C the fastest is Zn(C2H5)2 → ZnH(C2H5) + C2H4, which has the rate of its saddle. It's for single molecules, with no oligomer counted. Its own record has doubts.", "ωB97M-V": -4.7, "PBE0-D3(BJ)": -4.0, "r²SCAN-D4": -2.9, "ωB97M(2)": -4.9, "CCSD(T)": -4.7}, {"member": "ZnBr2", "note": "In ωB97M-V at 300 °C the fastest is ZnBr2 → ZnBr + Br, which has only a ceiling. It's for single molecules, with no oligomer counted.", "ωB97M-V": -21.9, "PBE0-D3(BJ)": -22.0, "r²SCAN-D4": -22.3, "ωB97M(2)": -22.8, "CCSD(T)": -23.3}, {"member": "ZnCl2", "note": "In ωB97M-V at 300 °C the fastest is ZnCl2 → ZnCl + Cl, which has only a ceiling. It's for single molecules, with no oligomer counted.", "ωB97M-V": -27.7, "PBE0-D3(BJ)": -26.9, "r²SCAN-D4": -27.3, "ωB97M(2)": -27.4, "CCSD(T)": -27.8}, {"member": "ZnF2", "note": "In ωB97M-V at 300 °C the fastest is ZnF2 → ZnF + F, which has only a ceiling. It's for single molecules, with no oligomer counted.", "ωB97M-V": -33.8, "PBE0-D3(BJ)": -32.4, "r²SCAN-D4": -33.5, "ωB97M(2)": -33.7, "CCSD(T)": -34.5}, {"member": "ZnI2", "note": "In ωB97M-V at 300 °C the fastest is ZnI2 → ZnI + I, which has only a ceiling. It's for single molecules, with no oligomer counted.", "ωB97M-V": -16.0, "PBE0-D3(BJ)": -16.4, "r²SCAN-D4": -16.4, "ωB97M(2)": -17.3, "CCSD(T)": -17.4}], "agreement": {"margin": 0.5, "all methods": {"on_each_member's_sign": {"agree": 5, "disagree": 0}, "on_each_pair's_order": {"agree": 10, "disagree": 0}}, "PBE0-D3(BJ) against ωB97M-V": {"on_each_member's_sign": {"agree": 5, "disagree": 0}, "on_each_pair's_order": {"agree": 10, "disagree": 0}, "mean_difference": 0.48, "mean_absolute_difference_as_percent_of_the_mean_size": 3.3, "mean_absolute_difference_in_changes_between_members_as_percent_of_their_mean_size": 6.4}, "r²SCAN-D4 against ωB97M-V": {"on_each_member's_sign": {"agree": 5, "disagree": 0}, "on_each_pair's_order": {"agree": 10, "disagree": 0}, "mean_difference": 0.34, "mean_absolute_difference_as_percent_of_the_mean_size": 3.2, "mean_absolute_difference_in_changes_between_members_as_percent_of_their_mean_size": 7.4}, "ωB97M(2) against ωB97M-V": {"on_each_member's_sign": {"agree": 5, "disagree": 0}, "on_each_pair's_order": {"agree": 10, "disagree": 0}, "mean_difference": -0.4, "mean_absolute_difference_as_percent_of_the_mean_size": 2.7, "mean_absolute_difference_in_changes_between_members_as_percent_of_their_mean_size": 6.0}, "CCSD(T) against ωB97M-V": {"on_each_member's_sign": {"agree": 5, "disagree": 0}, "on_each_pair's_order": {"agree": 10, "disagree": 0}, "mean_difference": -0.72, "mean_absolute_difference_as_percent_of_the_mean_size": 3.5, "mean_absolute_difference_in_changes_between_members_as_percent_of_their_mean_size": 5.9}}}]}